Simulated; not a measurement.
{"material": "amorphous Al₉₁Y₉ oxide", "family": "amorphous high-κ oxides", "design": {"base": "Al", "second": "Y", "second_percent": 9, "third": null, "third_percent": 0, "fourth": null, "fourth_percent": 0, "nitrogen": 0}, "nominal_atomic_percent": {"Al": 36.4, "O": 60.0, "Y": 3.6}, "method": "One cell of this glass, which learned potentials quenched from the melt and DFT then relaxed. One cell's values scatter about the glass's. Springs kept the hot anions from pairing. So fast a quench leaves more disorder than a real glass has, and the composition may really crystallise or unmix. VASP then calculated the cells in r²SCAN+rVV10 at one k-point, without spin. A cell counts as relaxed if no force is over 0.15 eV/Å. A learned potential proposes how the ions follow a strain or a field, and directions in which it slides are pinned. That can leave one cell's modulus a fifth too high. The moduli are Voigt's averages, an upper bound. Neighbours are counted within 1.32 times the cation's usual distance to its three nearest anions, and their means are over the cations. The mean bond length averages each kind of bond's median. The formation energy is from the elements' crystals and molecules, whose runs had their own cutoff and k-meshes, with no correction. The electrons' responses are plain r²SCAN's. The spectrum is of independent electrons on a finer mesh, with the empty bands raised by HSE06's shift. Tauc's line is fitted where α is 30,000 to 200,000 per cm, and no gap is given where it ends well below the cells' lowest transitions. The index is at 633 nm, from ε∞ in a finite field, with that spectrum's dispersion.", "check_against_measurements": {"summary": "Against measurements on dense films and bulk glasses of oxides and oxynitrides, this method's mean error, and its root-mean-square error in a change, were: density 1% low and 5% (45 cases); Young's modulus 18% low and 21% (29 cases); index 1% high and 3% (34 cases); dielectric constant κ 3% low and 37% (76 cases); Tauc gap 13% low and 23% (31 cases, and 1 with no value). Over amorphous materials of all sorts, they were 1% high and 2% for 50 bond lengths, and 1% high and 13% for 53 coordination numbers. No formation energy or thermal conductivity was compared.", "properties": {"density": {"bar": "met", "least_change_taken_as_resolved": "12%"}, "Young's modulus": {"bar": "missed, with an error in a change of 21% (23% among films), against a bar of 11% and 64% for predicting no change", "least_change_taken_as_resolved": "26%"}, "refractive index": {"bar": "missed, with an error in a change of 4.1% among films, against a bar of 3.5% and 19% for predicting no change", "least_change_taken_as_resolved": "7%"}, "dielectric constant κ": {"bar": "missed, with an error in a change of 37% (45% among films), against a bar of 15% and 90% for predicting no change", "least_change_taken_as_resolved": "57%"}, "Tauc gap": {"bar": "missed, with an error in a change of 23%, against a bar of 9% and 39% for predicting no change", "least_change_taken_as_resolved": "26%"}, "mean bond length": {"bar": "missed, with an error in a change of 2.7% among films, against a bar of 2% and 22% for predicting no change", "least_change_taken_as_resolved": "4%"}, "mean coordination number": {"bar": "missed, with an error in a change of 13% (15% among films), against a bar of 10% and 69% for predicting no change", "least_change_taken_as_resolved": "17%"}}}, "atoms_in_the_cell": {"Al": 36, "O": 60, "Y": 4}, "density_g_per_cm3": 3.526, "youngs_modulus_gpa": 147.537, "mean_coordination": 4.9, "mean_bond_length_angstrom": 1.882, "formation_energy_ev_per_atom": -3.307, "bulk_modulus_gpa": 120.735, "shear_modulus_gpa": 56.906, "failures": [], "structure_from_the_learned_potential": {"cubic_cell_side_angstrom": 10.251, "positions_angstrom": {"Al": [[7.19, 10.208, 9.924], [9.082, 5.543, 1.632], [4.041, 9.237, 10.141], [3.915, 3.623, 1.874], [0.632, 1.582, 9.598], [3.999, 5.319, 4.447], [2.636, 7.822, 4.433], [8.41, 7.12, 9.716], [2.27, 2.71, 4.416], [0.144, 0.601, 6.428], [5.266, 1.45, 8.796], [9.84, 9.402, 8.754], [0.962, 6.297, 9.168], [2.991, 3.329, 9.326], [0.852, 0.203, 3.618], [3.402, 0.339, 2.453], [7.683, 9.156, 6.745], [8.156, 1.56, 4.524], [0.902, 5.514, 4.086], [3.94, 6.276, 10.246], [5.989, 6.652, 7.897], [6.154, 4.424, 5.943], [5.229, 1.582, 5.55], [4.407, 9.312, 6.867], [9.404, 4.164, 8.748], [6.239, 9.711, 4.068], [8.163, 2.105, 7.651], [2.014, 8.412, 7.729], [2.815, 2.093, 7.05], [0.817, 3.911, 0.959], [6.036, 1.343, 2.113], [8.901, 6.071, 6.662], [3.096, 5.507, 7.034], [9.424, 0.825, 1.6], [7.038, 4.08, 3.155], [9.59, 3.696, 5.377]], "O": [[9.301, 7.136, 0.988], [7.484, 5.554, 2.309], [3.2, 4.077, 3.413], [0.863, 3.77, 4.557], [8.108, 8.811, 9.326], [2.578, 3.656, 0.747], [0.276, 2.242, 0.978], [0.839, 4.506, 9.471], [9.984, 0.173, 10.161], [8.74, 7.819, 6.426], [4.342, 0.98, 7.363], [8.865, 4.417, 0.317], [4.331, 1.895, 1.972], [3.564, 8.907, 8.485], [4.747, 5.118, 1.149], [7.601, 0.626, 1.248], [6.033, 8.415, 7.267], [7.66, 3.656, 8.418], [1.0, 9.881, 7.682], [2.071, 1.44, 3.216], [6.414, 1.426, 3.921], [2.238, 1.791, 8.878], [4.766, 2.967, 9.459], [6.823, 6.42, 9.491], [5.383, 0.105, 10.005], [2.868, 3.841, 7.628], [9.748, 2.336, 8.522], [0.697, 8.098, 9.291], [5.056, 10.045, 5.353], [0.221, 9.728, 5.071], [9.109, 1.991, 6.013], [7.679, 10.056, 5.194], [1.505, 1.682, 5.979], [9.431, 1.351, 3.335], [6.602, 3.042, 1.825], [10.152, 9.548, 2.372], [5.75, 4.678, 4.16], [4.668, 7.763, 0.584], [3.745, 2.491, 5.418], [9.53, 5.875, 4.883], [0.354, 4.986, 2.301], [4.614, 5.298, 6.158], [7.076, 8.224, 3.56], [9.623, 4.456, 6.932], [4.399, 6.027, 8.533], [2.23, 6.485, 0.24], [6.379, 2.686, 6.333], [2.383, 5.847, 5.234], [9.384, 6.203, 8.549], [8.147, 3.476, 4.339], [8.882, 0.032, 7.456], [2.974, 8.465, 6.118], [4.088, 6.969, 3.726], [5.19, 9.918, 2.583], [2.463, 9.308, 3.401], [6.991, 1.135, 8.595], [2.785, 9.868, 0.9], [1.87, 6.602, 7.69], [7.076, 5.731, 6.739], [1.109, 7.226, 3.532]], "Y": [[9.212, 8.122, 4.225], [5.744, 7.068, 2.371], [6.621, 4.237, 10.191], [1.289, 8.211, 1.398]]}}, "structure_relaxed_by_dft": {"cubic_cell_side_angstrom": 10.25, "positions_angstrom": {"Al": [[7.204, 10.211, 9.919], [9.083, 5.537, 1.648], [4.047, 9.24, 10.138], [3.914, 3.621, 1.869], [0.628, 1.576, 9.594], [4.001, 5.317, 4.452], [2.639, 7.827, 4.435], [8.402, 7.115, 9.726], [2.27, 2.708, 4.415], [0.142, 0.6, 6.423], [5.269, 1.447, 8.796], [9.835, 9.395, 8.746], [0.957, 6.297, 9.165], [2.996, 3.32, 9.327], [0.857, 0.202, 3.614], [3.401, 0.34, 2.447], [7.681, 9.158, 6.743], [8.152, 1.562, 4.525], [0.912, 5.509, 4.09], [3.942, 6.273, 0.001], [5.979, 6.656, 7.897], [6.156, 4.422, 5.947], [5.228, 1.583, 5.543], [4.405, 9.311, 6.865], [9.399, 4.166, 8.748], [6.235, 9.716, 4.069], [8.168, 2.103, 7.647], [2.013, 8.41, 7.733], [2.816, 2.094, 7.047], [0.816, 3.911, 0.957], [6.029, 1.339, 2.109], [8.897, 6.073, 6.663], [3.095, 5.506, 7.038], [9.423, 0.829, 1.598], [7.031, 4.079, 3.156], [9.587, 3.703, 5.375]], "O": [[9.311, 7.127, 0.992], [7.484, 5.56, 2.325], [3.205, 4.077, 3.414], [0.865, 3.766, 4.561], [8.104, 8.802, 9.318], [2.577, 3.655, 0.744], [0.273, 2.24, 0.975], [0.833, 4.509, 9.469], [9.946, 0.182, 10.146], [8.743, 7.821, 6.426], [4.341, 0.979, 7.366], [8.867, 4.423, 0.322], [4.325, 1.892, 1.965], [3.567, 8.91, 8.481], [4.744, 5.114, 1.148], [7.591, 0.625, 1.257], [6.034, 8.417, 7.263], [7.658, 3.656, 8.416], [0.995, 9.874, 7.675], [2.075, 1.438, 3.214], [6.411, 1.425, 3.918], [2.231, 1.791, 8.874], [4.77, 2.967, 9.456], [6.813, 6.421, 9.492], [5.391, 0.104, 10.002], [2.868, 3.839, 7.631], [9.749, 2.341, 8.52], [0.704, 8.101, 9.293], [5.052, 10.047, 5.355], [0.218, 9.723, 5.065], [9.11, 1.992, 6.01], [7.672, 10.063, 5.198], [1.504, 1.678, 5.978], [9.43, 1.342, 3.337], [6.591, 3.044, 1.824], [10.163, 9.552, 2.355], [5.746, 4.669, 4.168], [4.659, 7.763, 0.59], [3.747, 2.493, 5.417], [9.532, 5.867, 4.884], [0.364, 4.983, 2.306], [4.616, 5.295, 6.165], [7.082, 8.238, 3.554], [9.619, 4.457, 6.934], [4.391, 6.03, 8.534], [2.23, 6.474, 0.234], [6.385, 2.679, 6.327], [2.387, 5.839, 5.237], [9.376, 6.207, 8.55], [8.149, 3.475, 4.333], [8.879, 0.036, 7.454], [2.975, 8.464, 6.116], [4.094, 6.971, 3.734], [5.184, 9.915, 2.587], [2.466, 9.305, 3.396], [6.994, 1.142, 8.596], [2.785, 9.868, 0.893], [1.865, 6.602, 7.685], [7.072, 5.739, 6.742], [1.113, 7.225, 3.542]], "Y": [[9.213, 8.119, 4.215], [5.748, 7.08, 2.373], [6.621, 4.237, 10.186], [1.305, 8.198, 1.404]]}}, "run_times": ["melt and quench on the learned potential PET-MAD-S 1.6 (with VASP's single points, to correct its pressure), 6 runs (100 atoms): 6,303 to 8,056 s each on 4 vCPUs (AMD EPYC).", "r²SCAN+rVV10 relaxation in VASP, 6 runs (100 atoms): 234 to 425 s each on 16 vCPUs (AMD EPYC).", "r²SCAN response to a field in VASP, 4 runs (100 atoms): 705 to 1,425 s each on 16 vCPUs (AMD EPYC, Intel Xeon).", "r²SCAN+rVV10 force constants in VASP, 4 runs (100 atoms): 387 to 675 s each on 16 vCPUs (AMD EPYC, Intel Xeon).", "r²SCAN+rVV10 elastic constants in VASP, 6 runs (100 atoms): 539 to 1,568 s each on 16 vCPUs (AMD EPYC).", "HSE06 levels in VASP, 4 runs (100 atoms): 163 to 217 s each on 16 vCPUs (AMD EPYC, Intel Xeon).", "r²SCAN optical spectrum in VASP, 4 runs (100 atoms): 409 to 784 s each on 16 vCPUs (AMD EPYC)."]}